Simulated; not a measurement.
{"formula": "Ru3Sn7", "space_group": "Im-3m", "property": "thermal expansion", "method": {"name": "the quasi-harmonic approximation to first order (Grüneisen's relation), by finite displacements in r²SCAN", "program": "The DFT code for the forces and stresses, with our own scripts for the phonons and their sums", "known_error": "In our test of r²SCAN on 24 metals, mostly elements, the mean coefficient near 300 K was typically 10% from the measured one, and nine in ten were within 27%."}, "notes": ["The phonons are frozen waves at one special wavevector, in a supercell of 40 atoms, with the crystal pulled and pushed by up to 0.8%.", "The modes and the stiffness are kept as at 0 K, so above 300 K a real crystal's coefficient usually rises further than these do.", "The full quasi-harmonic approximation, which lets the crystal soften as it swells, is no surer than the first order. Here the full approximation takes each frequency as a straight line in the strain. In our test on seven cubic crystals, a fifth to a third of its rise over the first-order value came from that simplification.", "In our test, a finer set of wavevectors typically moved the Grüneisen parameter of a group of modes by under 0.1, but by up to 0.4, and its mean frequency by up to 6%.", "The listed modes are at the volume of 0 K, and their Grüneisen parameters are for pressure from all sides. A single mode's is less sure than a group's, above all at a low frequency.", "Left out are defects, melting and other changes of phase, and any anharmonicity beyond the modes' shift with strain.", "A mean coefficient is over the directions, and at one temperature unless a range is named. The bulk moduli are Reuss's bound. Those at 0 and 300 K are the static lattice's at those temperatures' volumes, so they have only the softening that comes from swelling. The modes are grouped by frequency, and their Grüneisen parameters are weighted by heat capacity. Those, the thermal pressures and any compliances are at the volume of 0 K with zero-point motion, and the mean coefficient is the thermal pressure over three times the modulus there.", "The values leave out spin–orbit coupling."], "values": {"mean_linear_expansion_at_300_K_1e-6_per_K": 10.0, "mean_linear_expansion_by_temperature_1e-6_per_K": {"100 K": 7.4, "200 K": 9.5, "300 K": 10.0, "400 K": 10.2, "500 K": 10.3, "700 K": 10.4, "1000 K": 10.5, "1300 K": 10.5}, "mean_linear_expansion_from_300_to_1000_K_1e-6_per_K": 10.3, "fully_quasi_harmonic_expansion_at_300_K_1e-6_per_K": 10.6, "mean_gruneisen_parameter_at_300_K": 1.83, "mean_frequency_by_third_of_the_modes_cm-1": {"lowest": 79, "middle": 135, "highest": 191}, "gruneisen_parameter_by_third_of_the_modes": {"lowest": 1.7, "middle": 1.7, "highest": 2.2}, "part_of_mean_expansion_by_third_of_the_modes_1e-6_per_K": {"lowest": 3.1, "middle": 3.1, "highest": 3.8}, "thermal_pressure_at_300_K_MPa_per_K": 3.5, "zero_point_swelling_percent_of_volume": 0.31, "volume_at_300_K_Å3_per_atom": 20.95, "density_at_300_K_g_per_cm3": 8.99, "static_bulk_modulus_GPa": 120, "bulk_modulus_at_0_K_GPa": 118, "bulk_modulus_at_300_K_GPa": 115, "heat_capacity_at_constant_pressure_at_300_K_J_per_K_mol_atoms": 24.7, "specific_heat_at_300_K_J_per_g_K": 0.218, "electrons_part_of_heat_capacity_J_per_K_mol_atoms": 0.3, "calculated_wavevectors": [{"at": "H", "modes_as_cm-1_and_gruneisen_parameter": [[65, 1.1], [65, 1.1], [65, 1.1], [70, 1.3], [70, 1.3], [70, 1.3], [71, 3.0], [71, 3.0], [71, 3.0], [74, 2.0], [74, 2.0], [74, 2.0], [79, 0.4], [79, 0.4], [79, 0.4], [95, 2.4], [95, 2.4], [104, 1.9], [104, 1.9], [104, 1.9], [104, 1.0], [104, 1.0], [104, 1.0], [116, 1.9], [116, 1.9], [116, 1.9], [118, 2.4], [118, 2.4], [126, 1.9], [135, 2.3], [140, 1.2], [140, 1.2], [140, 1.2], [158, 1.4], [159, 1.7], [159, 1.7], [159, 1.7], [160, 2.0], [160, 2.0], [160, 2.0], [163, 2.0], [163, 2.0], [175, 2.4], [175, 2.4], [175, 2.4], [177, 2.06], [177, 2.06], [177, 2.06], [181, 2.23], [181, 2.23], [181, 2.23], [197, 1.82], [197, 1.82], [197, 1.82], [204, 2.49], [204, 2.49], [204, 2.49], [230, 2.08], [230, 2.08], [232, 2.27]]}]}, "measured": ["Measured: bulk modulus 118.1 GPa (powder, synchrotron X-ray diffraction in a diamond anvil cell below 8 GPa).", "Measured: volume 20.46 Å³/atom (293 K, diffraction)."], "structure": {"cell": {"a": 9.397}, "sites": [["Ru", "12e", 0.345, 0, 0], ["Sn", "12d", 0.25, 0, 0.5], ["Sn", "16f", 0.1606, 0.1606, 0.1606]], "relaxed_in": "r²SCAN", "starting_structure": "a measured one from the Crystallography Open Database"}, "ground_state": {"method": "r²SCAN", "program": "dft", "energy_above_hull_meV_per_atom": 0, "magnetic_order": "none"}, "notes_on_the_results": {"notes": ["The wavevectors were chosen by the learned potentials PET-OMAD and PET-MAD, which give 10.1 and 12.0 × 10⁻⁶/K for the mean coefficient at 300 K, on structures that the potentials relaxed and DFT didn't. In our tests such a set typically missed a denser one's mean coefficient by 1%, and one time in ten by 4%.", "No mode at these wavevectors has a negative Grüneisen parameter.", "In DFT the crystal has no imaginary mode at the wavevectors that were calculated for these numbers, near the volume that zero-point motion gives it. The electrons are smeared by 0.25 eV, which can hide an instability that comes from states near the Fermi level. The crystal is stable throughout the zone in the learned potentials PET-OMAD, PET-MAD and PET-OMat, on structures that the potentials relaxed and DFT didn't.", "A separate calculation of its harmonic spectrum, by frozen waves, found no imaginary mode at its own wavevectors."]}, "run_times": {"this_property": ["The learned potential PET-OMAD, relaxation, and quasi-harmonic phonons in supercells (20-atom unit cell): 2.5 min on 4 vCPUs (AMD EPYC).", "The learned potential PET-MAD, relaxation, and quasi-harmonic phonons in supercells (20-atom unit cell): 3.8 min on 4 vCPUs (AMD EPYC).", "The learned potential PET-OMat, relaxation, and quasi-harmonic phonons in supercells (20-atom unit cell): 2.5 min on 4 vCPUs (AMD EPYC).", "r²SCAN single point, 10 runs (20 atoms, 5×5×5 k-mesh): 22 to 44 s each on 4 vCPUs, summing to 5.2 min.", "r²SCAN single point, 6 runs (40 atoms, 36 k-points): 33 to 63 s each on 16 vCPUs (AMD EPYC), summing to 5.1 min.", "Together these used 2.3 vCPU-hours."]}}